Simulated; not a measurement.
{"formula": "Pd4CuAg4", "space_group": "I4/mmm", "property": "plasma frequency and Fermi velocity", "method": {"name": "r²SCAN", "program": "The DFT code and BoltzTraP2 26.3.1", "known_error": "In our tests on 28 metals, its plasma frequencies missed the measured ones by 13% in the median and were mostly too high, most of all in the magnets Fe and FeSn, at 1.7 and 2.6 times the measured."}, "notes": ["BoltzTraP2 interpolated the bands from 150 irreducible k-points. The sums over the Fermi surface are at 300 K, without spin–orbit coupling. The plasma frequency is Drude's, unscreened. All electrons are taken to have one mean free path λ, which isn't calculated. Correlations that make electrons heavier are left out."], "structure": {"cell": {"a": 8.352, "c": 4.009}, "sites": [["Pd", "8i", 0.3325, 0, 0], ["Cu", "2a", 0, 0, 0], ["Ag", "8h", 0.3352, 0.3352, 0]], "relaxed_in": "r²SCAN", "starting_structure": "a calculated one from the Alexandria database"}, "values": {"plasma_frequency_eV": 5.92, "rms_fermi_velocity_1e5_m_per_s": 8.45, "resistivity_times_mean_free_path_1e-16_ohm_m2": 12.2, "lowest_plasma_frequency_eV": 5.83, "highest_plasma_frequency_eV": 5.96, "resistivity_times_mean_free_path_along_best_axis_1e-16_ohm_m2": 12.0, "resistivity_times_mean_free_path_along_worst_axis_1e-16_ohm_m2": 12.7}, "ground_state": {"method": "r²SCAN", "program": "dft", "energy_above_hull_meV_per_atom": 42, "magnetic_order": "none"}, "notes_on_the_results": {"notes": ["The plasma frequency is 5.96 eV in the ab plane and 5.83 along c, with a root mean square of 5.92. On their own k-mesh, these sums have 0.29 states per eV and atom at the Fermi level.", "The resistivity times λ is 12.0 × 10⁻¹⁶ Ω m² in the ab plane and 12.7 along c, with a harmonic mean of 12.2."]}, "run_times": {"this_property": ["r²SCAN single point with band energies, 2 runs (9 atoms, 320 k-points): 21 s (bands at 78 k-points) and 27 s (bands at 150 k-points) on 4 vCPUs.", "r²SCAN single point with band energies (9 atoms, 320 k-points, bands at 320 k-points): 22 s on 16 vCPUs (AMD EPYC).", "BoltzTraP2, band interpolation and Boltzmann transport, 2 runs (9 atoms, 6 bands): 17 s (150 irreducible k-points) and 20 s (78 irreducible k-points) on 4 vCPUs (Intel Xeon).", "Together these used 12 vCPU-minutes."]}}